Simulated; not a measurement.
{"formula": "MnPd4", "space_group": "I4/m", "property": "orbital make-up of the electronic states", "method": {"name": "r²SCAN, with Löwdin's projections of the states", "program": "our DFT code", "known_error": "In our tests on 61 crystals, our DFT code and VASP agreed within 0.05 eV on a centre and 1 point on a share nine times in ten, but another choice of orbitals often changes a share by 10 to 60% of itself, and typically moves a centre by 0.1 eV, or by 0.3 for an early metal's d and 0.7 for a metal's p."}, "notes": ["Our DFT code projects the states on free atoms' orbitals, made orthogonal by Löwdin's method, and our own script averages over energy, so counts and shares are approximate.", "A shell's centre is the mean energy of the middle 80% of its filled states, over all its element's atoms, and its marks are the means around their 10% and 90% points. Its count includes its share of the bonds, so a formally empty shell has one too.", "Energies are from the Fermi level, and states are counted down to −12 eV. A shell may have gaps between its marks, so its centre is a mean and needn't be a level. Weight in a distant band can pull a mark far out, and the centre too.", "Densities of states are of both spins, and are converged to about 5%, except beside narrow peaks and in dips. Those at the Fermi level are averaged over about 0.1 eV, so beside a steep edge they take in its tail.", "The rest of the states lies in shells that aren't named, such as most elements' outer s, or in no orbital, as between the atoms. Most metals' empty p shells aren't projected on, so their neighbours' counts and shares take in part of that weight.", "The remaining notes are on the crystal's structure and ground state.", "A non-collinear magnetic order, of which none was calculated, may be lower.", "r²SCAN can give a metal moments that are too large, or that the real one lacks, and can choose the wrong order."], "values": {"filled_shells": {"Mn 3d": {"electrons_per_atom": 5.4, "centre_eV": -2.93, "lower_mark_eV": -4.6, "upper_mark_eV": -1.1}, "Pd 4d": {"electrons_per_atom": 9.4, "centre_eV": -2.53, "lower_mark_eV": -4.5, "upper_mark_eV": -0.6}}, "states_at_the_fermi_level_per_eV_per_atom": 0.97, "mean_states_per_eV_per_atom_in_ranges_from_the_fermi_level": {"−1.5 to 0 eV": 1.66, "−0.3 to 0 eV": 1.51, "0 to 0.3 eV": 0.42, "0 to 1.5 eV": 0.37}, "shares_at_the_fermi_level_percent": {"Pd 4d": 90, "Mn 3d": 3, "the rest": 7}, "states_at_the_fermi_level_per_eV_per_atom_of_its_element": {"Mn 3d": 0.15, "Pd 4d": 1.09}}, "structure": {"cell": {"a": 6.155, "c": 3.932}, "sites": [["Mn", "2a", 0, 0, 0], ["Pd", "8h", 0.2009, 0.3988, 0]], "relaxed_in": "r²SCAN", "starting_structure": "a calculated one, made by putting other elements into a structure from the Materials Project or the Crystallography Open Database and relaxing it with the learned potential PET-OMat"}, "ground_state": {"method": "r²SCAN", "program": "our DFT code", "energy_above_hull_meV_per_atom": 9, "magnetic_order": "antiferromagnetic"}, "notes_on_the_results": {"notes": ["Within 1.5 eV of the Fermi level the density of states, per eV and atom and averaged over about 0.1 eV, is highest (2.01) at −1.10 eV. Within 1.5 eV of the Fermi level it is lowest (0.29) at +0.40 eV."]}, "run_times": {"this_property": ["Our DFT code, r²SCAN single point with density of states (10 atoms, 324 k-points, 2,057-point k-mesh for the density of states, spin-polarised): 47 s on 16 vCPUs (AMD EPYC)."]}}